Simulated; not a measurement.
{"material": "amorphous Co₇₇B₁₂Fe₁₁", "nominal_atomic_percent": {"B": 12.0, "Co": 77.0, "Fe": 11.0}, "how_its_cells_were_made": "The learned potential PET-OMat-S 1.0 cooled 4 melts of about 100 atoms (starting temperature 2800 to 3100 K) at 76 to 85 K/ps, with its pressure corrected to DFT's, to 45% of their starting temperature, and then to 300 K in a few ps. VASP, in r²SCAN at one k-point, with collinear spin from a ferromagnetic start, then relaxed each glass's atoms and volume at 0 K. So fast a quench leaves more disorder than a real glass has, and the composition may really crystallise or unmix.", "cell": "Number 1 of 4. One cell's values scatter about the glass's.", "atoms_in_the_cell": {"B": 12, "Co": 76, "Fe": 11}, "structure": {"method": "A learned potential's quench, relaxed in r²SCAN by VASP.", "cubic_cell_side_angstrom": 10.088, "positions_angstrom": {"B": [[6.42, 0.96, 8.21], [1.3, 1.94, 8.75], [8.74, 0.85, 2.99], [6.89, 7.69, 4.8], [4.18, 7.55, 3.5], [5.01, 6.07, 8.11], [1.27, 3.18, 1.51], [3.72, 9.78, 5.31], [1.7, 4.66, 5.7], [9.71, 1.24, 8.47], [5.31, 0.27, 2.87], [6.9, 3.82, 0.97]], "Co": [[6.37, 2.16, 10.02], [0.61, 5.86, 1.46], [3.17, 8.73, 10.09], [3.89, 7.6, 5.8], [9.89, 3.14, 7.81], [3.27, 9.82, 2.79], [1.92, 0.82, 4.58], [9.43, 4.01, 1.48], [4.37, 4.02, 3.55], [0.04, 2.02, 0.24], [6.1, 4.62, 9.27], [7.66, 9.31, 5.77], [9.05, 7.13, 7.0], [9.84, 5.19, 5.4], [4.69, 3.78, 0.89], [2.03, 6.32, 9.82], [8.92, 5.55, 3.12], [6.75, 0.28, 1.55], [6.26, 3.34, 4.86], [5.33, 6.15, 4.67], [8.34, 3.56, 9.54], [2.41, 8.43, 4.32], [2.8, 3.15, 4.97], [9.54, 5.91, 9.4], [6.06, 5.01, 6.83], [3.52, 4.6, 8.83], [6.72, 2.95, 7.71], [0.81, 6.95, 3.49], [5.45, 10.02, 9.63], [7.65, 5.8, 0.85], [8.95, 7.48, 4.6], [7.82, 9.13, 3.31], [5.29, 7.86, 9.08], [4.31, 6.26, 0.17], [1.01, 8.25, 0.94], [4.97, 8.52, 1.7], [4.27, 1.08, 1.05], [4.83, 5.97, 2.32], [3.36, 1.27, 6.5], [2.95, 0.58, 8.78], [5.92, 1.11, 6.23], [0.42, 9.44, 3.21], [4.43, 1.42, 4.3], [0.79, 9.92, 9.33], [2.68, 2.59, 0.1], [1.07, 4.14, 9.68], [0.93, 1.06, 6.9], [0.36, 8.97, 5.54], [5.36, 8.97, 4.33], [7.18, 9.06, 8.08], [8.08, 2.18, 1.65], [7.23, 6.6, 8.67], [8.21, 1.19, 7.11], [6.74, 4.6, 2.84], [1.02, 5.32, 7.62], [3.54, 5.31, 6.44], [8.1, 0.59, 9.53], [8.39, 4.93, 7.51], [0.37, 1.93, 2.89], [9.46, 9.4, 7.54], [8.25, 3.21, 5.97], [3.25, 7.18, 7.99], [2.89, 2.39, 2.63], [2.87, 5.84, 4.11], [9.07, 8.16, 9.54], [2.3, 9.17, 6.88], [6.98, 1.13, 4.04], [6.87, 7.02, 2.88], [9.27, 9.99, 1.29], [0.97, 7.72, 8.32], [0.53, 2.9, 5.42], [4.6, 3.24, 6.42], [2.24, 3.2, 7.42], [2.73, 4.75, 1.64], [6.13, 7.43, 6.67], [2.78, 7.22, 2.02]], "Fe": [[8.61, 3.22, 3.75], [7.06, 8.24, 0.59], [5.76, 2.41, 2.44], [9.08, 7.63, 1.95], [1.74, 0.59, 1.29], [4.75, 9.47, 7.34], [1.46, 6.88, 5.96], [9.37, 0.91, 4.97], [1.1, 4.29, 3.45], [7.55, 5.59, 5.12], [4.54, 2.25, 8.58]]}}, "density": {"method": "The volume that VASP's r²SCAN gave after the learned potential's quench.", "known_error": "Against 31 measured amorphous metals it was 3% high on average, and its root-mean-square error in a change was 9%.", "g_per_cm3": 8.45}}